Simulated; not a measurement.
{"formula": "BaAu2SnSi", "space_group": "P4/nmm", "property": "Mössbauer parameters", "of": {"nucleus": "197Au"}, "method": {"name": "r²SCAN", "program": "dft", "known_error": "Those of linear gold(I) were 11 to 38% too small, and those of square-planar gold(III) up to 1.9 mm/s off, most of all where the measured one is near zero."}, "notes": ["Spin–orbit coupling is left out, which can move the gradients at and beside Au and Sn. In our tests it moved some heavy elements' by next to nothing, and Bi's in Bi₂Se₃ by over half.", "The line was fitted to shifts from −1.47 to +2.45 mm/s, so one outside that range may be further off."], "caution": "Some of these results are doubtful; see the notes after them.", "structure": {"origin_choice": 2, "cell": {"a": 4.624, "c": 11.034}, "sites": [["Ba", "2c", 0.25, 0.25, 0.2342], ["Au", "2a", 0.75, 0.25, 0], ["Au", "2c", 0.25, 0.25, 0.661], ["Sn", "2b", 0.75, 0.25, 0.5], ["Si", "2c", 0.25, 0.25, 0.8864]], "relaxed_in": "r²SCAN", "starting_structure": "a calculated one from the Open Quantum Materials Database"}, "values": {"sites": {"Au1": {"isomer_shift_mm_per_s": null, "quadrupole_splitting_mm_per_s": -0.17, "Vzz_1e21_V_per_m2": -1.59, "asymmetry": 0, "Vzz_axis": "along c"}, "Au2": {"isomer_shift_mm_per_s": null, "quadrupole_splitting_mm_per_s": -1.37, "Vzz_1e21_V_per_m2": -12.9, "asymmetry": 0, "Vzz_axis": "along c (towards a neighbouring Si)"}}}, "ground_state": {"method": "r²SCAN", "program": "dft", "energy_above_hull_meV_per_atom": 21, "magnetic_order": "none"}, "notes_on_the_results": {"notes": ["The parameters are for atoms at rest. Velocities are for the γ ray of 77.3 keV. The splitting has the sign of eQVzz, for the ground level's tabulated quadrupole moment Q of +547 mb (Stone, IAEA, INDC(NDS)-0833, 2021). A site's number counts its element's sites in the structure's order.", "At Au1 the isomer shift comes out as +3.12 mm/s.", "At Au1, a coarser mesh of k-points changes the quadrupole splitting by 0.02 mm/s.", "At Au2 the isomer shift comes out as +3.99 mm/s.", "By Löwdin's projections in the DFT code, Au1's d orbitals hold 9.58 electrons, and dxy + dx²−y² − (dxz + dyz)/2 − dz² is 0.00, with z along the axis of Vzz; Au2's d orbitals hold 9.60 electrons, and dxy + dx²−y² − (dxz + dyz)/2 − dz² is +0.04, with z along the axis of Vzz. These counts move charge from anions to cations, so they compare only between sites with like neighbours, and to about 0.03 electron. A positive imbalance makes Vzz more positive, but uneven p orbitals, which aren't counted, often outweigh it.", "The isomer shift is against a source in Pt, from the density at the nucleus by a straight line that is fitted to the measured shifts of 12 sites. It misses those by nearly a fifth of their range, so the shift isn't given as a value."]}, "run_times": {"this_property": ["r²SCAN single point with electric field gradients (10 atoms, 1,620 k-points): 70 s on 4 vCPUs (Intel Xeon).", "r²SCAN single point with electric field gradients on a coarser k-mesh as a check (10 atoms, 784 k-points): 71 s on 4 vCPUs (Intel Xeon).", "r²SCAN single point (10 atoms, 384 k-points): 28 s on 4 vCPUs (AMD EPYC).", "Together these used 11 vCPU-minutes."]}}